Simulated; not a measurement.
{"film": "amorphous In–Ga–Zn oxide (In:Ga:Zn = 3:1:2)", "defect": "one H in an oxygen vacancy", "method": "Plane-wave PAW DFT in VASP 6.6.1, with the potentials In_d, Ga_d_GW, Zn, O and H, at 450 eV, in a periodic amorphous cell of about 72 metal atoms, made self-consistent at the one k-point (¼, ¼, ¼). Each run begins with a rough one in PBEsol, which in a charged cell gives a BRMIX warning, as it starts from neutral atoms. Every run is a single point at a structure that r²SCAN relaxed in our DFT code, in a cell that a learned potential had quenched. A defect's structure is a minimum from a search about one site. It needn't be the lowest there, nor its charge the stable one. The cell has one defect for about 100 O, and a uniform background cancels any charge. Its O are matched to the perfect film's by the least movement, which also names any vacant site, and a distance from the defect is from the nearest of that site and its H. r²SCAN and LAK are meta-GGAs, and HSE06 is a screened hybrid. A quadrupole coupling, as NMR sees it, is C_Q = eQV_zz/h, where V_zz is the largest principal value in size of the electric field gradient at the nucleus, with the atoms at rest and no spin. η is that tensor's asymmetry, from 0 to 1, and near 1 the sign of C_Q means little. Q is 2.85783 for ²H, −25.58 for ¹⁷O, 772 for ¹¹⁵In, 107 for ⁷¹Ga and 122 for ⁶⁷Zn, in mb (Pyykkö, Mol. Phys. 116, 1328, 2018), the last good to 8%. The cores are frozen, so their polarisation is left out. The atoms described are any H, any hydroxyl's O, the nearest metal to any H on metal and, where electrons are trapped, the nearby metal or pair of metals whose spheres gain most s electrons in r²SCAN. Beside an H, those must also match the metals that hold the electrons in our DFT code. If that leaves no O or no metal, the most changed one is added, which is that within 4 Å whose 1s level the defect moves most, up or down. In, Ga and Zn count as bonded to O within 2.65, 2.35 and 2.5 Å, and to H within 2.45, 2.2 and 2.25, and H to O within 1.3.", "film's_making": "The film is modelled by 7 cubic, periodic and stoichiometric cells of 168 atoms, with no surface and no hydrogen of their own. A learned potential cooled each from a melt, at 10 K/ps from 1,900 to 700 K, at no pressure. 1 more of this film's cells was dropped for beginning to crystallise. r²SCAN relaxed the cells to zero pressure, though a cube keeps a shear stress of about 1 GPa, and aged them: it put a vacancy (neutral, and +2) or a proton at each O, or a hydride beside each metal atom, relaxed, undid that and relaxed again, and kept any form that was over 0.04 eV lower with no O–O or metal–metal bond. A wider search can still find lower ones. A sputtered or ALD film isn't made so, and its structure may differ.", "known_errors": "Against PySCF's r²SCAN with all electrons in 11 small molecules, the gradients at In, Ga and Zn were on average 10 to 12% too small with the usual potentials, and 2 to 4% with semicore ones, which free the next s and p shells. With either they were about 4% too small at O, and 3% too large at H. In four cells of amorphous InGaZnO₄, semicore potentials raised In's by 10%, Ga's by 9% and Zn's by 4%. No value here is corrected for that. In five defects' cells with the usual potentials, a cutoff of 600 eV or four k-points moved an element's in r²SCAN by under 1% on average. No larger cell was tried, and no second code has repeated a film.", "lab_check": "Against seven measured couplings of Zn, Ga and O in crystalline oxides and hydroxides, r²SCAN's median miss was 20%, which misses our bar of 15%, LAK's 20% and HSE06's 18%. r²SCAN's were 20 to 26% too small at three Ga, 43% at the one Zn, and up to 17% too large at three O. With semicore potentials, which we tried afterwards, its median miss was 18%. We found none at In or H, or in a film.", "series": "Quadrupole couplings: single H atoms in oxygen vacancies in amorphous In–Ga–Zn oxide (In:Ga:Zn = 3:1:2)", "cell": {"name": "cell 6, site 148", "atoms_with_no_defect": "In36 Ga12 Zn24 O96", "side_Å": 12.86, "film's_density_g/cm³": 6.19}, "charge": "+1", "hydrogen_is": "H on metal", "metals_about_the_vacant_site_in_the_perfect_film": "InZn2", "atoms_within_4_Å_of_the_defect_or_described_below,_by_their_numbers_in_this_cell,_xyz_in_Å": "the vacant site: 0.15 0.22 -0.11; H 167: 0.00 0.00 0.00; Zn 58: -1.47 0.08 -1.12; Zn 71: -0.60 0.32 1.76; In 10: 1.60 -1.26 -0.06; O 83: -1.59 1.93 -1.62; O 125: 1.00 -2.07 1.82; O 72: -3.04 0.17 0.02; O 108: -1.24 2.13 1.82; O 73: -1.77 -1.16 2.20; O 100: 3.20 0.23 0.26; O 135: 0.62 -2.90 -1.13; O 141: 2.15 2.01 -1.81; O 82: -1.69 -1.32 -2.36; O 139: 2.17 -1.00 -2.29; O 143: 2.10 2.33 1.37; Zn 50: -0.70 -2.79 1.51; In 11: 0.21 2.79 -2.10; O 158: 0.81 0.29 3.20; Ga 37: 3.04 2.06 -0.21; O 101: 0.46 0.99 -3.60; Zn 67: -2.89 2.16 0.48; Ga 40: 2.20 0.67 -3.11; In 14: 0.26 -2.19 -3.07; In 25: 0.47 3.56 1.82; O 75: -0.01 4.08 -0.38; O 77: -2.01 -3.29 0.27; In 12: 2.87 0.80 2.62; In 16: -3.43 -1.67 0.92; Ga 42: 0.71 -1.53 3.58", "nuclei": [{"nucleus": "²H of atom 167", "is": "an H on metal", "neighbours_(and_how_many_O_each_metal_has)": "Zn at 1.85 Å (3 O), Zn at 1.88 Å (3 O), In at 2.04 Å (5 O); nearest O at 2.93 and 2.98 Å", "C_Q_MHz": {"r²SCAN": -0.03, "LAK": -0.031, "HSE06": -0.032}, "η": {"r²SCAN": 0.5, "LAK": 0.53, "HSE06": 0.47}}, {"nucleus": "¹⁷O of atom 83", "is": "the most changed O within 4 Å", "neighbours_(and_how_many_O_each_metal_has)": "Ga at 1.85 Å (4 O), Zn at 1.92 Å (3 O), In at 2.05 Å (5 O), Zn at 2.49 Å (6 O)", "from_the_defect_Å": 2.87, "in_the_perfect_film": "Ga at 1.83 Å (4 O), Zn at 1.97 Å (4 O), In at 2.05 Å (5 O), Zn at 2.42 Å (6 O)", "moved_from_there_Å": 0.08, "in_the_perfect_film_in_r²SCAN": {"C_Q_MHz": 3.57, "η": 0.93}, "C_Q_MHz": {"r²SCAN": 4.24, "LAK": 3.9, "HSE06": 4.46}, "η": {"r²SCAN": 0.63, "LAK": 0.69, "HSE06": 0.61}}, {"nucleus": "⁶⁷Zn of atom 58", "is": "the nearest metal to an H on metal", "neighbours": "O at 1.88, 1.92 and 1.94 Å; H at 1.85 Å; nearest metal Ga at 2.88 Å", "from_the_defect_Å": 1.85, "in_the_perfect_film": "O at 1.90, 1.93, 1.97 and 1.99 Å; nearest metal Ga at 2.89 Å", "moved_from_there_Å": 0.08, "in_the_perfect_film_in_r²SCAN": {"C_Q_MHz": -15.3, "η": 1.0}, "C_Q_MHz": {"r²SCAN": 24.0, "LAK": 24.1, "HSE06": 24.2}, "η": {"r²SCAN": 0.89, "LAK": 0.89, "HSE06": 0.93}}], "other_atoms_within_4_Å": {"columns": "the atom (and its neighbours), its distance from the defect in Å, C_Q in MHz in the perfect film in r²SCAN, the same here in r²SCAN, LAK and HSE06, and η here in r²SCAN", "rows": ["Zn 71 (3 O and 1 H, was 4 O) 1.88 13.4 20.9 21.0 20.9 0.90", "In 10 (5 O and 1 H, was 6 O) 2.04 -290 49 48 50 0.99", "O 125 (InGaZn) 2.93 3.55 3.91 3.66 -4.05 0.97", "O 72 (InZn3) 3.04 2.39 2.90 2.74 2.99 0.68", "O 108 (InGaZn2) 3.05 -2.07 1.94 -1.89 2.04 0.97", "O 73 (In2Zn2) 3.05 2.76 2.87 2.76 2.95 0.76", "O 100 (In3Ga) 3.07 2.80 3.45 3.25 3.58 0.41", "O 135 (In3Zn) 3.17 2.13 2.33 2.13 2.53 0.45", "O 141 (InGa2) 3.18 5.17 5.17 4.79 5.41 0.27", "O 82 (InGaZn) 3.19 5.26 5.63 5.27 5.85 0.70", "O 139 (In3Ga) 3.21 2.96 2.62 2.45 2.72 0.87", "O 143 (In2Ga) 3.22 4.63 4.81 4.43 5.07 0.17", "Zn 50 (4 O) 3.25 -32.6 -31.5 -31.5 -33.1 0.69", "In 11 (5 O) 3.25 -215 -185 -184 -194 0.38", "O 158 (InGaZn2) 3.32 1.96 1.68 1.60 1.76 0.38", "Ga 37 (4 O) 3.42 20.4 21.3 21.1 22.0 0.26", "O 101 (InGa2) 3.58 4.42 4.32 4.06 4.52 0.58", "Zn 67 (6 O) 3.64 12.5 13.5 14.0 13.8 0.26", "Ga 40 (4 O) 3.66 8.6 -10.2 -10.2 -10.7 0.86", "In 14 (6 O) 3.78 -275 -256 -254 -269 0.38", "In 25 (6 O) 3.86 -182 -219 -218 -228 0.60", "O 75 (In3Ga) 3.87 -2.64 -2.59 -2.41 -2.70 0.77", "O 77 (In3Zn) 3.87 -2.84 -2.81 -2.61 -3.03 0.59", "In 12 (6 O) 3.89 -108 -107 -106 -112 0.77", "In 16 (6 O) 3.92 293 282 279 295 0.56", "Ga 42 (4 O) 3.96 14.3 15.3 15.4 15.9 0.69"]}, "run_times": ["r²SCAN ground state, with core levels and field gradients, in VASP, 2 runs (168 atoms): 694 to 914 s each on 16 vCPUs (AMD EPYC, Intel Xeon).", "LAK ground state, with core levels and field gradients, in VASP (168 atoms): 890 s on 16 vCPUs (AMD EPYC).", "HSE06 ground state, with core levels and field gradients, in VASP (168 atoms): 2,919 s on 16 vCPUs (AMD EPYC)."]}